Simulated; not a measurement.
{"formula": "CaMg3SiN4", "space_group": "I4_1/a", "property": "infrared spectrum", "method": {"name": "r²SCAN, from the harmonic vibrations at Γ and the Born charges", "program": "dft", "known_error": "In our tests of r²SCAN on 200 measured infrared and Raman lines of 41 crystals, half of the frequencies were within 1.6% and nine in ten within 7%, soft ones worst, but no intensity was compared with a measurement."}, "notes": ["By symmetry, the optical modes are 27Ag + 27Bg + 27Eg, seen in Raman spectra alone; 26Au + 26Eu, seen in infrared spectra alone; and 27Bu, seen in neither.", "Only a few kinds of bond are examined in naming a mode's motion, so it may also stretch others.", "The lines are at their harmonic, transverse frequencies. Stability away from Γ wasn't calculated. Intensities are areas, averaged over directions and for a mole of the formula as it's written. A relative one has the largest as 100, and is null where symmetry forbids the line. Brackets give the direction of the field that is absorbed. Only the main shares of the kinetic energy are given.", "The remaining notes are on the crystal's structure and ground state.", "The gap in r²SCAN is typically 20 to 30% too narrow, by our tests."], "values": {"infrared_active_lines": 52, "strongest_line_cm-1": 795, "its_intensity_km_per_mol": 1013, "total_intensity_km_per_mol": 8555, "highest_polar_longitudinal_frequency_cm-1": 905, "lines": [{"frequency_cm-1": 87, "symmetry": "Ag", "relative_intensity": null, "raman_active": true, "kinetic_energy": "Ca 78%"}, {"frequency_cm-1": 105, "symmetry": "Au (∥ c)", "relative_intensity": 1, "raman_active": false, "kinetic_energy": "Ca 48%, Mg 33%, N 15%"}, {"frequency_cm-1": 113, "symmetry": "Au (∥ c)", "relative_intensity": 10, "raman_active": false, "kinetic_energy": "Ca 62%, Mg 25%"}, {"frequency_cm-1": 115, "symmetry": "Ag", "relative_intensity": null, "raman_active": true, "kinetic_energy": "Ca 72%, Mg 16%"}, {"frequency_cm-1": 127, "symmetry": "Bu", "relative_intensity": null, "raman_active": false, "kinetic_energy": "Ca 66%, Mg 23%"}, {"frequency_cm-1": 136, "symmetry": "Eu (⊥ c)", "relative_intensity": 9, "raman_active": false, "kinetic_energy": "Ca 40%, Mg 30%, N 23%"}, {"frequency_cm-1": 137, "symmetry": "Bg", "relative_intensity": null, "raman_active": true, "kinetic_energy": "Ca 54%, N 22%, Mg 18%"}, {"frequency_cm-1": 140, "symmetry": "Eg", "relative_intensity": null, "raman_active": true, "kinetic_energy": "Ca 67%, Mg 25%"}, {"frequency_cm-1": 150, "symmetry": "Bg", "relative_intensity": null, "raman_active": true, "kinetic_energy": "Ca 40%, Mg 40%, N 17%"}, {"frequency_cm-1": 154, "symmetry": "Eg", "relative_intensity": null, "raman_active": true, "kinetic_energy": "Ca 86%"}, {"frequency_cm-1": 155, "symmetry": "Eu (⊥ c)", "relative_intensity": 11, "raman_active": false, "kinetic_energy": "Ca 77%"}, {"frequency_cm-1": 160, "symmetry": "Ag", "relative_intensity": null, "raman_active": true, "kinetic_energy": "Mg 31%, Ca 28%, N 25%"}, {"frequency_cm-1": 162, "symmetry": "Au (∥ c)", "relative_intensity": 0, "raman_active": false, "kinetic_energy": "Ca 48%, Mg 36%"}, {"frequency_cm-1": 170, "symmetry": "Au (∥ c)", "relative_intensity": 0, "raman_active": false, "kinetic_energy": "Mg 61%, N 18%, Si 15%"}, {"frequency_cm-1": 170, "symmetry": "Bu", "relative_intensity": null, "raman_active": false, "kinetic_energy": "Mg 38%, Ca 34%, N 21%"}, {"frequency_cm-1": 173, "symmetry": "Eu (⊥ c)", "relative_intensity": 0, "raman_active": false, "kinetic_energy": "Ca 48%, Mg 30%, N 15%"}, {"frequency_cm-1": 182, "symmetry": "Eg", "relative_intensity": null, "raman_active": true, "kinetic_energy": "Mg 34%, N 32%, Ca 22%"}, {"frequency_cm-1": 186, "symmetry": "Bg", "relative_intensity": null, "raman_active": true, "kinetic_energy": "Ca 36%, N 30%, Mg 23%"}, {"frequency_cm-1": 186, "symmetry": "Bu", "relative_intensity": null, "raman_active": false, "kinetic_energy": "Ca 33%, Mg 33%, N 28%"}, {"frequency_cm-1": 188, "symmetry": "Ag", "relative_intensity": null, "raman_active": true, "kinetic_energy": "Ca 56%, Mg 28%"}, {"frequency_cm-1": 190, "symmetry": "Eg", "relative_intensity": null, "raman_active": true, "kinetic_energy": "Mg 42%, Ca 41%"}, {"frequency_cm-1": 193, "symmetry": "Au (∥ c)", "relative_intensity": 2, "raman_active": false, "kinetic_energy": "Ca 64%, Mg 21%"}, {"frequency_cm-1": 194, "symmetry": "Eu (⊥ c)", "relative_intensity": 24, "raman_active": false, "kinetic_energy": "Mg 53%, Ca 25%, N 16%"}, {"frequency_cm-1": 194, "symmetry": "Bg", "relative_intensity": null, "raman_active": true, "kinetic_energy": "N 43%, Mg 28%, Ca 18%"}, {"frequency_cm-1": 203, "symmetry": "Eu (⊥ c)", "relative_intensity": 10, "raman_active": false, "kinetic_energy": "Mg 53%, N 30%"}, {"frequency_cm-1": 204, "symmetry": "Bu", "relative_intensity": null, "raman_active": false, "kinetic_energy": "Ca 43%, Mg 26%, N 21%"}, {"frequency_cm-1": 205, "symmetry": "Au (∥ c)", "relative_intensity": 0, "raman_active": false, "kinetic_energy": "Mg 81%, N 17%"}, {"frequency_cm-1": 211, "symmetry": "Ag", "relative_intensity": null, "raman_active": true, "kinetic_energy": "Mg 54%, N 35%"}, {"frequency_cm-1": 213, "symmetry": "Eg", "relative_intensity": null, "raman_active": true, "kinetic_energy": "Ca 35%, Mg 32%, N 21%"}, {"frequency_cm-1": 216, "symmetry": "Bg", "relative_intensity": null, "raman_active": true, "kinetic_energy": "Ca 49%, Mg 33%, N 16%"}, {"frequency_cm-1": 218, "symmetry": "Eu (⊥ c)", "relative_intensity": 13, "raman_active": false, "kinetic_energy": "Mg 41%, Ca 34%, N 17%"}, {"frequency_cm-1": 223, "symmetry": "Bg", "relative_intensity": null, "raman_active": true, "kinetic_energy": "Ca 67%, N 17%"}, {"frequency_cm-1": 224, "symmetry": "Bu", "relative_intensity": null, "raman_active": false, "kinetic_energy": "Ca 52%, Mg 32%"}, {"frequency_cm-1": 230, "symmetry": "Bu", "relative_intensity": null, "raman_active": false, "kinetic_energy": "Ca 32%, N 31%, Mg 31%"}, {"frequency_cm-1": 243, "symmetry": "Ag", "relative_intensity": null, "raman_active": true, "kinetic_energy": "Ca 47%, N 27%, Mg 16%"}, {"frequency_cm-1": 248, "symmetry": "Bu", "relative_intensity": null, "raman_active": false, "kinetic_energy": "Mg 50%, N 36%"}, {"frequency_cm-1": 249, "symmetry": "Au (∥ c)", "relative_intensity": 0, "raman_active": false, "kinetic_energy": "N 34%, Mg 31%, Ca 25%"}, {"frequency_cm-1": 249, "symmetry": "Eu (⊥ c)", "relative_intensity": 12, "raman_active": false, "kinetic_energy": "Mg 59%, N 19%, Ca 15%"}, {"frequency_cm-1": 256, "symmetry": "Eg", "relative_intensity": null, "raman_active": true, "kinetic_energy": "Mg 51%, N 29%"}, {"frequency_cm-1": 260, "symmetry": "Bg", "relative_intensity": null, "raman_active": true, "kinetic_energy": "Mg 69%, N 21%"}, {"frequency_cm-1": 265, "symmetry": "Bu", "relative_intensity": null, "raman_active": false, "kinetic_energy": "Mg 62%, N 29%"}, {"frequency_cm-1": 265, "symmetry": "Eg", "relative_intensity": null, "raman_active": true, "kinetic_energy": "Mg 51%, N 34%"}, {"frequency_cm-1": 268, "symmetry": "Eu (⊥ c)", "relative_intensity": 45, "raman_active": false, "kinetic_energy": "Mg 55%, N 29%"}, {"frequency_cm-1": 268, "symmetry": "Au (∥ c)", "relative_intensity": 0, "raman_active": false, "kinetic_energy": "N 53%, Mg 33%"}, {"frequency_cm-1": 270, "symmetry": "Ag", "relative_intensity": null, "raman_active": true, "kinetic_energy": "Mg 65%, N 30%"}, {"frequency_cm-1": 273, "symmetry": "Bg", "relative_intensity": null, "raman_active": true, "kinetic_energy": "Mg 43%, N 37%, Si 15%"}, {"frequency_cm-1": 282, "symmetry": "Bu", "relative_intensity": null, "raman_active": false, "kinetic_energy": "Mg 66%, N 17%"}, {"frequency_cm-1": 288, "symmetry": "Eg", "relative_intensity": null, "raman_active": true, "kinetic_energy": "Mg 58%, N 28%"}, {"frequency_cm-1": 296, "symmetry": "Ag", "relative_intensity": null, "raman_active": true, "kinetic_energy": "Mg 76%, N 18%"}, {"frequency_cm-1": 296, "symmetry": "Eu (⊥ c)", "relative_intensity": 28, "raman_active": false, "kinetic_energy": "Mg 63%, N 21%"}, {"frequency_cm-1": 300, "symmetry": "Eg", "relative_intensity": null, "raman_active": true, "kinetic_energy": "Mg 56%, N 33%"}, {"frequency_cm-1": 300, "symmetry": "Bg", "relative_intensity": null, "raman_active": true, "kinetic_energy": "Mg 61%, N 23%"}, {"frequency_cm-1": 312, "symmetry": "Eg", "relative_intensity": null, "raman_active": true, "kinetic_energy": "Mg 63%, N 24%"}, {"frequency_cm-1": 313, "symmetry": "Ag", "relative_intensity": null, "raman_active": true, "kinetic_energy": "Mg 60%, N 24%"}, {"frequency_cm-1": 317, "symmetry": "Au (∥ c)", "relative_intensity": 0, "raman_active": false, "kinetic_energy": "Mg 75%, N 22%"}, {"frequency_cm-1": 322, "symmetry": "Bg", "relative_intensity": null, "raman_active": true, "kinetic_energy": "Mg 66%, N 23%"}, {"frequency_cm-1": 323, "symmetry": "Eu (⊥ c)", "relative_intensity": 2, "raman_active": false, "kinetic_energy": "N 45%, Mg 40%"}, {"frequency_cm-1": 324, "symmetry": "Eg", "relative_intensity": null, "raman_active": true, "kinetic_energy": "Mg 55%, N 32%"}, {"frequency_cm-1": 326, "symmetry": "Bu", "relative_intensity": null, "raman_active": false, "kinetic_energy": "Mg 74%, N 18%"}, {"frequency_cm-1": 331, "symmetry": "Bg", "relative_intensity": null, "raman_active": true, "kinetic_energy": "Mg 56%, N 28%"}, {"frequency_cm-1": 333, "symmetry": "Bu", "relative_intensity": null, "raman_active": false, "kinetic_energy": "Mg 38%, Si 31%, N 30%"}, {"frequency_cm-1": 334, "symmetry": "Ag", "relative_intensity": null, "raman_active": true, "kinetic_energy": "Mg 59%, N 31%"}, {"frequency_cm-1": 335, "symmetry": "Ag", "relative_intensity": null, "raman_active": true, "kinetic_energy": "N 37%, Mg 35%, Si 26%"}, {"frequency_cm-1": 335, "symmetry": "Au (∥ c)", "relative_intensity": 0, "raman_active": false, "kinetic_energy": "Si 44%, Mg 30%, N 24%"}, {"frequency_cm-1": 336, "symmetry": "Eu (⊥ c)", "relative_intensity": 3, "raman_active": false, "kinetic_energy": "Mg 55%, N 42%"}, {"frequency_cm-1": 343, "symmetry": "Au (∥ c)", "relative_intensity": 0, "raman_active": false, "kinetic_energy": "Mg 56%, N 30%"}, {"frequency_cm-1": 344, "symmetry": "Bu", "relative_intensity": null, "raman_active": false, "kinetic_energy": "Mg 62%, N 34%"}, {"frequency_cm-1": 347, "symmetry": "Eg", "relative_intensity": null, "raman_active": true, "kinetic_energy": "N 53%, Mg 29%, Si 17%"}, {"frequency_cm-1": 356, "symmetry": "Bg", "relative_intensity": null, "raman_active": true, "kinetic_energy": "Mg 56%, N 24%, Si 20%"}, {"frequency_cm-1": 359, "symmetry": "Eu (⊥ c)", "relative_intensity": 5, "raman_active": false, "kinetic_energy": "Mg 49%, N 45%"}, {"frequency_cm-1": 360, "symmetry": "Eg", "relative_intensity": null, "raman_active": true, "kinetic_energy": "N 51%, Mg 39%"}, {"frequency_cm-1": 363, "symmetry": "Bu", "relative_intensity": null, "raman_active": false, "kinetic_energy": "Mg 57%, N 33%"}, {"frequency_cm-1": 368, "symmetry": "Au (∥ c)", "relative_intensity": 0, "raman_active": false, "kinetic_energy": "Mg 49%, N 47%"}, {"frequency_cm-1": 374, "symmetry": "Bg", "relative_intensity": null, "raman_active": true, "kinetic_energy": "Mg 67%, N 27%"}, {"frequency_cm-1": 376, "symmetry": "Ag", "relative_intensity": null, "raman_active": true, "kinetic_energy": "Mg 47%, N 41%"}, {"frequency_cm-1": 380, "symmetry": "Eu (⊥ c)", "relative_intensity": 5, "raman_active": false, "kinetic_energy": "Mg 54%, N 34%"}, {"frequency_cm-1": 390, "symmetry": "Eg", "relative_intensity": null, "raman_active": true, "kinetic_energy": "Mg 68%, N 19%"}, {"frequency_cm-1": 393, "symmetry": "Au (∥ c)", "relative_intensity": 5, "raman_active": false, "kinetic_energy": "Mg 56%, N 36%", "motion": "stretches Mg–N"}, {"frequency_cm-1": 396, "symmetry": "Ag", "relative_intensity": null, "raman_active": true, "kinetic_energy": "Mg 66%, N 25%"}, {"frequency_cm-1": 397, "symmetry": "Ag", "relative_intensity": null, "raman_active": true, "kinetic_energy": "N 48%, Mg 44%"}, {"frequency_cm-1": 402, "symmetry": "Bg", "relative_intensity": null, "raman_active": true, "kinetic_energy": "N 56%, Mg 29%"}, {"frequency_cm-1": 410, "symmetry": "Ag", "relative_intensity": null, "raman_active": true, "kinetic_energy": "Mg 56%, N 29%"}, {"frequency_cm-1": 410, "symmetry": "Bu", "relative_intensity": null, "raman_active": false, "kinetic_energy": "N 42%, Mg 37%, Si 18%"}, {"frequency_cm-1": 412, "symmetry": "Eu (⊥ c)", "relative_intensity": 11, "raman_active": false, "kinetic_energy": "N 48%, Mg 41%"}, {"frequency_cm-1": 416, "symmetry": "Bu", "relative_intensity": null, "raman_active": false, "kinetic_energy": "Mg 46%, Si 29%, N 21%"}, {"frequency_cm-1": 417, "symmetry": "Eg", "relative_intensity": null, "raman_active": true, "kinetic_energy": "Mg 50%, N 38%"}, {"frequency_cm-1": 421, "symmetry": "Bg", "relative_intensity": null, "raman_active": true, "kinetic_energy": "Mg 71%"}, {"frequency_cm-1": 424, "symmetry": "Au (∥ c)", "relative_intensity": 0, "raman_active": false, "kinetic_energy": "Mg 45%, N 41%"}, {"frequency_cm-1": 439, "symmetry": "Ag", "relative_intensity": null, "raman_active": true, "kinetic_energy": "Mg 65%, N 32%", "motion": "stretches Mg–N"}, {"frequency_cm-1": 441, "symmetry": "Bu", "relative_intensity": null, "raman_active": false, "kinetic_energy": "N 53%, Mg 43%", "motion": "stretches Mg–N"}, {"frequency_cm-1": 443, "symmetry": "Eg", "relative_intensity": null, "raman_active": true, "kinetic_energy": "Mg 61%, N 30%", "motion": "stretches Mg–N"}, {"frequency_cm-1": 450, "symmetry": "Eu (⊥ c)", "relative_intensity": 11, "raman_active": false, "kinetic_energy": "Mg 46%, N 35%, Si 18%", "motion": "stretches Mg–N"}, {"frequency_cm-1": 455, "symmetry": "Au (∥ c)", "relative_intensity": 42, "raman_active": false, "kinetic_energy": "Mg 47%, N 45%", "motion": "stretches Mg–N"}, {"frequency_cm-1": 460, "symmetry": "Bg", "relative_intensity": null, "raman_active": true, "kinetic_energy": "Mg 55%, N 42%", "motion": "stretches Mg–N"}, {"frequency_cm-1": 465, "symmetry": "Eg", "relative_intensity": null, "raman_active": true, "kinetic_energy": "N 50%, Mg 45%", "motion": "stretches Mg–N"}, {"frequency_cm-1": 469, "symmetry": "Bg", "relative_intensity": null, "raman_active": true, "kinetic_energy": "Mg 50%, N 47%", "motion": "stretches Mg–N"}, {"frequency_cm-1": 476, "symmetry": "Eu (⊥ c)", "relative_intensity": 28, "raman_active": false, "kinetic_energy": "N 51%, Mg 43%", "motion": "stretches Mg–N"}, {"frequency_cm-1": 478, "symmetry": "Bu", "relative_intensity": null, "raman_active": false, "kinetic_energy": "Mg 47%, N 46%", "motion": "stretches Mg–N"}, {"frequency_cm-1": 480, "symmetry": "Ag", "relative_intensity": null, "raman_active": true, "kinetic_energy": "Mg 56%, N 41%", "motion": "stretches Mg–N"}, {"frequency_cm-1": 482, "symmetry": "Au (∥ c)", "relative_intensity": 0, "raman_active": false, "kinetic_energy": "N 60%, Mg 38%", "motion": "stretches Mg–N"}, {"frequency_cm-1": 486, "symmetry": "Bu", "relative_intensity": null, "raman_active": false, "kinetic_energy": "N 54%, Mg 41%", "motion": "stretches Mg–N"}, {"frequency_cm-1": 486, "symmetry": "Bg", "relative_intensity": null, "raman_active": true, "kinetic_energy": "N 56%, Mg 35%", "motion": "stretches Mg–N"}, {"frequency_cm-1": 495, "symmetry": "Au (∥ c)", "relative_intensity": 14, "raman_active": false, "kinetic_energy": "N 67%, Mg 29%", "motion": "stretches Mg–N"}, {"frequency_cm-1": 502, "symmetry": "Eg", "relative_intensity": null, "raman_active": true, "kinetic_energy": "N 57%, Mg 24%, Si 18%", "motion": "stretches Mg–N"}, {"frequency_cm-1": 502, "symmetry": "Eu (⊥ c)", "relative_intensity": 30, "raman_active": false, "kinetic_energy": "N 52%, Mg 41%", "motion": "stretches Mg–N"}, {"frequency_cm-1": 509, "symmetry": "Bu", "relative_intensity": null, "raman_active": false, "kinetic_energy": "N 70%, Mg 27%", "motion": "bends SiN₄ groups"}, {"frequency_cm-1": 516, "symmetry": "Eg", "relative_intensity": null, "raman_active": true, "kinetic_energy": "N 53%, Mg 41%", "motion": "stretches Mg–N"}, {"frequency_cm-1": 519, "symmetry": "Ag", "relative_intensity": null, "raman_active": true, "kinetic_energy": "N 61%, Mg 29%", "motion": "stretches Mg–N"}, {"frequency_cm-1": 520, "symmetry": "Au (∥ c)", "relative_intensity": 25, "raman_active": false, "kinetic_energy": "N 57%, Mg 38%", "motion": "stretches Mg–N"}, {"frequency_cm-1": 520, "symmetry": "Eu (⊥ c)", "relative_intensity": 0, "raman_active": false, "kinetic_energy": "N 65%, Mg 27%", "motion": "stretches Mg–N"}, {"frequency_cm-1": 521, "symmetry": "Bg", "relative_intensity": null, "raman_active": true, "kinetic_energy": "N 81%, Mg 16%", "motion": "bends SiN₄ groups"}, {"frequency_cm-1": 526, "symmetry": "Ag", "relative_intensity": null, "raman_active": true, "kinetic_energy": "N 73%, Mg 19%", "motion": "bends SiN₄ groups"}, {"frequency_cm-1": 528, "symmetry": "Eg", "relative_intensity": null, "raman_active": true, "kinetic_energy": "N 78%, Mg 20%", "motion": "bends SiN₄ groups"}, {"frequency_cm-1": 538, "symmetry": "Ag", "relative_intensity": null, "raman_active": true, "kinetic_energy": "N 86%", "motion": "bends SiN₄ groups"}, {"frequency_cm-1": 538, "symmetry": "Bg", "relative_intensity": null, "raman_active": true, "kinetic_energy": "N 58%, Si 21%, Mg 20%", "motion": "bends SiN₄ groups"}, {"frequency_cm-1": 548, "symmetry": "Bu", "relative_intensity": null, "raman_active": false, "kinetic_energy": "N 68%, Mg 23%", "motion": "bends SiN₄ groups"}, {"frequency_cm-1": 550, "symmetry": "Eu (⊥ c)", "relative_intensity": 10, "raman_active": false, "kinetic_energy": "N 67%, Mg 21%", "motion": "bends SiN₄ groups"}, {"frequency_cm-1": 571, "symmetry": "Au (∥ c)", "relative_intensity": 6, "raman_active": false, "kinetic_energy": "N 65%, Mg 25%", "motion": "bends SiN₄ groups"}, {"frequency_cm-1": 572, "symmetry": "Bu", "relative_intensity": null, "raman_active": false, "kinetic_energy": "N 64%, Si 20%", "motion": "bends SiN₄ groups"}, {"frequency_cm-1": 572, "symmetry": "Eu (⊥ c)", "relative_intensity": 73, "raman_active": false, "kinetic_energy": "N 61%, Si 26%", "motion": "bends SiN₄ groups"}, {"frequency_cm-1": 575, "symmetry": "Eg", "relative_intensity": null, "raman_active": true, "kinetic_energy": "N 62%, Si 28%", "motion": "bends SiN₄ groups"}, {"frequency_cm-1": 576, "symmetry": "Bg", "relative_intensity": null, "raman_active": true, "kinetic_energy": "N 55%, Mg 24%, Si 20%", "motion": "bends SiN₄ groups"}, {"frequency_cm-1": 579, "symmetry": "Ag", "relative_intensity": null, "raman_active": true, "kinetic_energy": "N 61%, Si 21%, Mg 17%", "motion": "bends SiN₄ groups"}, {"frequency_cm-1": 589, "symmetry": "Eu (⊥ c)", "relative_intensity": 7, "raman_active": false, "kinetic_energy": "N 69%, Si 16%", "motion": "bends SiN₄ groups"}, {"frequency_cm-1": 598, "symmetry": "Eg", "relative_intensity": null, "raman_active": true, "kinetic_energy": "N 72%, Si 16%", "motion": "bends SiN₄ groups"}, {"frequency_cm-1": 599, "symmetry": "Au (∥ c)", "relative_intensity": 7, "raman_active": false, "kinetic_energy": "N 56%, Si 27%, Mg 16%", "motion": "bends SiN₄ groups"}, {"frequency_cm-1": 606, "symmetry": "Ag", "relative_intensity": null, "raman_active": true, "kinetic_energy": "N 62%, Si 21%, Mg 17%", "motion": "bends SiN₄ groups"}, {"frequency_cm-1": 609, "symmetry": "Au (∥ c)", "relative_intensity": 45, "raman_active": false, "kinetic_energy": "N 72%, Si 16%", "motion": "bends SiN₄ groups"}, {"frequency_cm-1": 618, "symmetry": "Bg", "relative_intensity": null, "raman_active": true, "kinetic_energy": "N 74%, Si 20%", "motion": "bends SiN₄ groups"}, {"frequency_cm-1": 620, "symmetry": "Bu", "relative_intensity": null, "raman_active": false, "kinetic_energy": "N 76%", "motion": "bends SiN₄ groups"}, {"frequency_cm-1": 622, "symmetry": "Eu (⊥ c)", "relative_intensity": 4, "raman_active": false, "kinetic_energy": "N 78%", "motion": "bends SiN₄ groups"}, {"frequency_cm-1": 626, "symmetry": "Ag", "relative_intensity": null, "raman_active": true, "kinetic_energy": "N 82%", "motion": "bends SiN₄ groups"}, {"frequency_cm-1": 631, "symmetry": "Au (∥ c)", "relative_intensity": 9, "raman_active": false, "kinetic_energy": "N 73%, Mg 17%", "motion": "bends SiN₄ groups"}, {"frequency_cm-1": 634, "symmetry": "Bu", "relative_intensity": null, "raman_active": false, "kinetic_energy": "N 85%", "motion": "bends SiN₄ groups"}, {"frequency_cm-1": 638, "symmetry": "Eg", "relative_intensity": null, "raman_active": true, "kinetic_energy": "N 82%", "motion": "bends SiN₄ groups"}, {"frequency_cm-1": 645, "symmetry": "Bg", "relative_intensity": null, "raman_active": true, "kinetic_energy": "N 81%", "motion": "bends SiN₄ groups"}, {"frequency_cm-1": 745, "symmetry": "Ag", "relative_intensity": null, "raman_active": true, "kinetic_energy": "N 77%, Si 22%", "motion": "stretches Si–N antisymmetrically"}, {"frequency_cm-1": 751, "symmetry": "Eg", "relative_intensity": null, "raman_active": true, "kinetic_energy": "N 74%, Si 25%", "motion": "stretches Si–N antisymmetrically"}, {"frequency_cm-1": 757, "symmetry": "Au (∥ c)", "relative_intensity": 61, "raman_active": false, "kinetic_energy": "N 73%, Si 26%", "motion": "stretches Si–N antisymmetrically"}, {"frequency_cm-1": 766, "symmetry": "Bg", "relative_intensity": null, "raman_active": true, "kinetic_energy": "N 74%, Si 25%", "motion": "stretches Si–N antisymmetrically"}, {"frequency_cm-1": 768, "symmetry": "Bu", "relative_intensity": null, "raman_active": false, "kinetic_energy": "N 67%, Si 32%", "motion": "stretches Si–N antisymmetrically"}, {"frequency_cm-1": 768, "symmetry": "Eu (⊥ c)", "relative_intensity": 66, "raman_active": false, "kinetic_energy": "N 71%, Si 27%", "motion": "stretches Si–N antisymmetrically"}, {"frequency_cm-1": 777, "symmetry": "Au (∥ c)", "relative_intensity": 29, "raman_active": false, "kinetic_energy": "N 75%, Si 22%", "motion": "stretches Si–N antisymmetrically"}, {"frequency_cm-1": 779, "symmetry": "Eu (⊥ c)", "relative_intensity": 31, "raman_active": false, "kinetic_energy": "N 72%, Si 27%", "motion": "stretches Si–N antisymmetrically"}, {"frequency_cm-1": 784, "symmetry": "Ag", "relative_intensity": null, "raman_active": true, "kinetic_energy": "N 67%, Si 32%", "motion": "stretches Si–N antisymmetrically"}, {"frequency_cm-1": 786, "symmetry": "Bg", "relative_intensity": null, "raman_active": true, "kinetic_energy": "N 76%, Si 22%", "motion": "stretches Si–N"}, {"frequency_cm-1": 787, "symmetry": "Eg", "relative_intensity": null, "raman_active": true, "kinetic_energy": "N 76%, Si 22%", "motion": "stretches Si–N"}, {"frequency_cm-1": 795, "symmetry": "Eu (⊥ c)", "relative_intensity": 100, "raman_active": false, "kinetic_energy": "N 70%, Si 28%", "motion": "stretches Si–N antisymmetrically"}, {"frequency_cm-1": 800, "symmetry": "Bu", "relative_intensity": null, "raman_active": false, "kinetic_energy": "N 82%, Si 15%", "motion": "stretches Si–N"}, {"frequency_cm-1": 806, "symmetry": "Au (∥ c)", "relative_intensity": 9, "raman_active": false, "kinetic_energy": "N 65%, Si 34%", "motion": "stretches Si–N antisymmetrically"}, {"frequency_cm-1": 837, "symmetry": "Bu", "relative_intensity": null, "raman_active": false, "kinetic_energy": "N 69%, Si 29%", "motion": "stretches Si–N antisymmetrically"}, {"frequency_cm-1": 842, "symmetry": "Ag", "relative_intensity": null, "raman_active": true, "kinetic_energy": "N 89%", "motion": "stretches Si–N"}, {"frequency_cm-1": 845, "symmetry": "Bg", "relative_intensity": null, "raman_active": true, "kinetic_energy": "N 71%, Si 28%", "motion": "stretches Si–N antisymmetrically"}, {"frequency_cm-1": 857, "symmetry": "Eg", "relative_intensity": null, "raman_active": true, "kinetic_energy": "N 79%, Si 17%", "motion": "stretches Si–N"}, {"frequency_cm-1": 861, "symmetry": "Au (∥ c)", "relative_intensity": 0, "raman_active": false, "kinetic_energy": "N 91%", "motion": "stretches Si–N"}, {"frequency_cm-1": 861, "symmetry": "Eu (⊥ c)", "relative_intensity": 36, "raman_active": false, "kinetic_energy": "N 89%", "motion": "stretches Si–N"}, {"frequency_cm-1": 873, "symmetry": "Bu", "relative_intensity": null, "raman_active": false, "kinetic_energy": "N 83%", "motion": "stretches Si–N"}, {"frequency_cm-1": 881, "symmetry": "Bg", "relative_intensity": null, "raman_active": true, "kinetic_energy": "N 86%", "motion": "stretches Si–N"}, {"frequency_cm-1": 882, "symmetry": "Ag", "relative_intensity": null, "raman_active": true, "kinetic_energy": "N 73%, Si 24%", "motion": "stretches Si–N antisymmetrically"}, {"frequency_cm-1": 884, "symmetry": "Eg", "relative_intensity": null, "raman_active": true, "kinetic_energy": "N 77%, Si 20%", "motion": "stretches Si–N antisymmetrically"}]}, "structure": {"origin_choice": 2, "cell": {"a": 11.376, "c": 13.413}, "sites": [["Ca", "16f", 0.2255, 0.0148, 0.4037], ["Mg", "16f", 0.0067, 0.3841, 0.3221], ["Mg", "16f", 0.0155, 0.0886, 0.0605], ["Mg", "16f", 0.0294, 0.094, 0.5612], ["Si", "16f", 0.0399, 0.0693, 0.8032], ["N", "16f", 0.0398, 0.3992, 0.9137], ["N", "16f", 0.0539, 0.4289, 0.699], ["N", "16f", 0.0877, 0.4226, 0.1843], ["N", "16f", 0.0992, 0.42, 0.4537]], "relaxed_in": "r²SCAN", "starting_structure": "a measured one from the Crystallography Open Database"}, "ground_state": {"method": "r²SCAN", "program": "dft", "energy_above_hull_meV_per_atom": 0, "magnetic_order": "none"}, "notes_on_the_results": {"notes": ["The Born charges, as means over directions and each element's atoms, are 2.45 for Ca, 1.81 for Mg, 2.76 for Si and −2.66 for N. A line's dipole needn't follow from the mean Born charges, since their principal values run from −3.48 to −2.15 for N."]}, "run_times": {"this_property": ["r²SCAN DFPT Γ-point phonons, permittivity and Born charges with their ground state (72 atoms, 16 k-points, further k-points of its own for the field's response): 6.1 min on 16 vCPUs (AMD EPYC)."]}}